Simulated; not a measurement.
{"property": "adsorption energy", "adsorbate": "CF3COOH", "adsorbate_name": "trifluoroacetic acid", "adsorbate_formula": "C2HF3O2", "surface": "bare θ-TaN(0001), ending in Ta", "series": ["Adsorption of the carboxylic acids, RCOOH, on bare θ-TaN(0001), ending in Ta, changing the group R"], "definition": "The energy of the slab with one adsorbate, less those of the relaxed clean slab and the free adsorbate, so that a negative one means binding. It has no zero-point, thermal or spin–orbit term.", "method": "Plane-wave PAW DFT, with a dipole correction and Gaussian smearing of 0.2 eV, extrapolated to none. r²SCAN+rVV10 relaxed the slabs at a cutoff of 570 eV with a shifted 2×2 mesh, and their energies are single points with a shifted 3×3 mesh. rev-vdW-DF2 and vdW-DF2 each relaxed the lowest structure and its references again, with no search of its own (so a looser form may be lower in it) and with the slab scaled to its own lattice, at 510 eV (570 for vdW-DF2). The free adsorbate is in a box, at Γ with 0.01 eV of smearing. The DFT code's cutoffs are the middle of a smooth edge, and its single points have its search for lower electronic states. The slab's runs have no spin.", "slab": "The slab was cut from the bulk crystal, with 7 atomic layers, and Ta outermost on both sides. The lowest 3 are held at the bulk's places. Its cell has 48 Ta and 36 N, and one adsorbate on one side, which is 1.12 per nm².", "search": "The learned potential PET-MAD with D3 and another learned potential proposed poses from 240 starts and 48 further moves. DFT took a few steps in 13 trials, and went on to relax 4. The search was for the whole molecule, and didn't look for its reactions, whose products may lie much lower. Starts were put in contact, so a barrier may lie between the gas and a structure here.", "known_errors": "Against 5 measured energies of small molecules on RuO₂, IrO₂ and TiN, r²SCAN+rVV10 failed our check. It missed them by 0.47 eV on average (41% of their mean), mostly binding too strongly. The other methods' errors in the energies were 31% in rev-vdW-DF2, 17% in vdW-DF2 and 36% in RPBE. None of those adsorbates had F. Against the RPA on its own structures, on Cu, Ru, Mo and TiN, r²SCAN+rVV10 bound molecules more strongly by 0.42 eV on average (44%, in 38 cases), and atoms and radicals by 0.45 eV (12%, in 17). rev-vdW-DF2 did so by 21% and 13%. In 70 random cases, two searches that were at least as thorough as this one differed by over 0.05 eV in five (by up to 1.2 eV, or about 50%), and in a sixth only one of them found a minimum with the molecule whole. So a lower structure is missed in a few per cent or more. In 25 cases, 1.3 to 2 times the area moved the energy by 0.02 eV on average (1%), and 0.19 at most. On ten metallic faces two more held layers moved CO's and O's energies by 0.06 eV on average (2%), and by 0.13 at most.", "notes": ["θ-TaN has the structure of WC, and isn't the usual hexagonal phase, ε. Barrier films are mostly cubic or amorphous.", "The energies here count from a higher, metastable form."], "adsorption_energy_eV": {"r²SCAN+rVV10": -3.12, "rev-vdW-DF2": -2.69, "vdW-DF2": -2.27}, "agreement": "The 3 functionals agree on the sign. They span 0.85 eV, or 27% of r²SCAN+rVV10's value.", "lower_product_from_another_start": {"about": "So in r²SCAN+rVV10 the whole adsorbate is at best metastable. The barrier to this wasn't calculated and may be high, and other products may lie lower.", "binding": "It is split into C2HF3O (bonded to the surface's Ta) and O (bonded to the surface's Ta). Within the adsorbate 1 C–O bond opened.", "energy_from_the_same_zero_eV": {"r²SCAN+rVV10": -5.5, "rev-vdW-DF2": -4.96, "vdW-DF2": null}, "why_null": {"vdW-DF2": "It didn't keep this form in that functional. It is split into OH (bonded to the surface's Ta), C2F3 (bonded to the surface's Ta) and O (bonded to the surface's Ta). Within the adsorbate 2 C–O bonds opened."}}, "log10_of_the_desorption_rate_per_s": {"about": "Only an estimate, which takes the binding energy for the barrier. Its prefactor of 1e16 per second is assumed, and could be off by two or three powers of ten. Each 0.1 eV of error in the energy is about another, and r²SCAN+rVV10 mostly binds too strongly, so the true rate is probably higher, and may lie outside the range. A reaction may come first.", "150 °C": {"r²SCAN+rVV10": -21, "range_over_the_functionals": [-21, -11]}, "300 °C": {"r²SCAN+rVV10": -11, "range_over_the_functionals": [-11, -4]}}, "in_r²SCAN+rVV10": {"geometry": {"about": "A bond here is a distance within 0.4 Å of the sum of two covalent radii, or 0.3 Å with H.", "binding": "1 of its C is bonded to 1 Ta of the surface; 1 of its O is bonded to 3 Ta of the surface; 1 of its O is bonded to 1 Ta of the surface.", "bonds_to_the_surface": {"adsorbate C (which had bonds to 1 C and 2 O) to surface Ta (which had 3 N among its neighbours)": {"ang": [2.18], "bond_index_ICOBI": [0.56]}, "adsorbate O (which had bonds to 1 C) to surface Ta (which had 3 N among its neighbours)": {"ang": [2.12, 2.21, 2.34], "bond_index_ICOBI": [0.46, 0.34, 0.29]}, "adsorbate O (which had bonds to 1 C and 1 H) to surface Ta (which had 3 N among its neighbours)": {"ang": [2.31], "bond_index_ICOBI": [0.3]}}, "height_of_its_lowest_O_over_the_outermost_Ta_ang": 1.39, "its_most_changed_bonds_free_and_adsorbed_ang": {"C–O": [[1.194, 1.48], [1.335, 1.416]], "C–C": [[1.545, 1.512]], "C–F": [[1.34, 1.36], [1.34, 1.335], [1.326, 1.33]]}, "largest_move_in_the_slab_but_for_H_ang": {"Ta": 0.09}, "shortest_distance_to_its_periodic_images_ang": 6.92}, "parts_of_the_energy_eV": {"straining_the_slab": 0.16, "straining_the_adsorbate": 3.92, "joining_the_two_in_those_shapes": -7.2}, "rVV10's_term_within_the_whole_eV": -0.45, "bader_charges_e": {"net_on_the_adsorbate's_atoms": -1.27, "at_its_closest_bonds_before_and_after": {"adsorbate C (which had bonds to 1 C and 2 O)": [1.75, 0.61], "adsorbate O (which had bonds to 1 C and 1 H)": [-1.14, -1.2], "adsorbate O (which had bonds to 1 C)": [-1.18, -1.18], "surface Ta (which had 3 N among its neighbours)": [0.79, 1.19]}}, "dipole_of_the_free_adsorbate_debye": 2.21, "work_function_clean_and_covered_eV": [5.23, 4.84], "d_band_centre_of_the_clean_site_from_the_fermi_level_eV": {"Ta": 1.42}, "other_relaxed_structures": [{"binding": "2 of its O are each bonded to 2 Ta of the surface; 1 of its C is bonded to 1 Ta of the surface.", "closest_bonds": ["adsorbate O (which had bonds to 1 C) to surface Ta (which had 3 N among its neighbours), 2.11 Å", "adsorbate C (which had bonds to 1 C and 2 O) to surface Ta (which had 3 N among its neighbours), 2.23 Å"], "energy_from_the_same_zero_eV": -2.99}], "structure": {"about": "In Å, from the slab's nearest atom, with z along the outward normal.", "cell_ang": [[10.15, 0.0, 0.0], [-5.075, 8.79, 0.0], [0.0, 0.0, 30.0]], "adsorbate": ["O 2.22 -0.53 2.19", "C 2.17 0.88 2.05", "O 0.90 1.29 1.41", "C 2.25 1.52 3.42", "F 1.36 0.93 4.27", "F 3.47 1.34 3.94", "F 1.98 2.82 3.39", "H 1.54 -0.88 2.80"], "nearest_atoms_of_the_slab": ["Ta 0.00 0.00 0.00", "Ta 2.61 1.55 0.03", "Ta 2.56 -1.44 0.10", "Ta 0.04 2.99 0.04", "N 0.89 1.51 -1.43", "Ta -2.51 1.51 0.00", "Ta 5.16 0.04 0.02", "Ta 0.02 -2.89 0.00", "N 3.43 0.06 -1.44", "Ta 2.59 4.46 0.00"]}}, "as_the_other_functionals_relaxed_it": {"rev-vdW-DF2": {"lattice_longer_by_percent": 0.3, "bond_from_its_C_to_Ta_ang": 2.19}, "vdW-DF2": {"lattice_longer_by_percent": 2.7, "bond_from_its_C_to_Ta_ang": 2.24}}, "orbital_levels_from_the_vacuum_eV": {"about": "An empty level within 1.2 eV of the vacuum is left out.", "r²SCAN+rVV10": {"free_adsorbate": {"highest_filled": -7.88, "lowest_empty": -2.14}}}, "runs_below": "They are those on the slab with its adsorbate, and any that ran out of memory. The references' had like inputs, and are left out with their warnings. The first steps were stopped after six on purpose, which the DFT code can call a failure.", "run_times": ["relaxations with a learned potential, and not DFT (92 atoms): 34 s on one shared H100.", "search for poses with the learned potential PET-MAD-S 1.6.0 and D3 (92 atoms): 817 s on 16 vCPUs (AMD EPYC).", "r²SCAN+rVV10 first steps from several poses in the DFT code, 4 runs (92 atoms): 492 to 3,522 s each on 8 vCPUs (AMD EPYC, Intel Xeon).", "r²SCAN+rVV10 relaxation, 3 runs (92 atoms): 814 to 1,008 s each on 8 vCPUs (AMD EPYC, Intel Xeon).", "run in the DFT code that needed more memory, 2 runs: 762 to 921 s each on 8 vCPUs (AMD EPYC).", "r²SCAN+rVV10 single point (92 atoms): 557 s on 16 vCPUs (AMD EPYC).", "r²SCAN+rVV10 single point, 2 runs (92 atoms): 755 to 820 s each on 8 vCPUs (AMD EPYC).", "rev-vdW-DF2 relaxation, 2 runs (92 atoms): 443 to 552 s each on 8 vCPUs (Intel Xeon).", "rev-vdW-DF2 single point, 2 runs (92 atoms): 173 to 235 s each on 8 vCPUs (AMD EPYC, Intel Xeon).", "vdW-DF2 relaxation, 2 runs (92 atoms): 568 to 725 s each on 8 vCPUs (AMD EPYC, Intel Xeon).", "vdW-DF2 single point, 2 runs (92 atoms): 207 to 209 s each on 8 vCPUs (AMD EPYC)."]}